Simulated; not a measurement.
{"formula": "Bi2InTaO7", "space_group": "Imma", "property": "refractive index and optical absorption", "method": {"name": "r²SCAN with spin–orbit coupling, by independent particles, with the shift that would give HSE06's gap without the coupling, and without excitons, local fields or phonons", "program": "dft", "known_error": "In our tests it missed 15 measured gaps of compounds of Tl, Pb or Bi by 0.4 eV on average, mostly too low, and eight refractive indices were 4% too high."}, "notes": ["Each transition is smeared by 0.1 eV, which limits how well an onset is placed.", "The onsets share the error of HSE06's gap. In our tests on 25 oxides of early transition metals to which it gave 2 to 4 eV, HSE06 missed the measured gap, mostly an edge of absorption, by 0.4 eV on average, and was usually too wide.", "The remaining notes are on the crystal's structure and ground state.", "With spin–orbit coupling a gap in r²SCAN is usually too narrow, so it needn't be nearer the real one than the gap without."], "structure": {"cell": {"a": 7.487, "b": 7.577, "c": 10.688}, "sites": [["Bi", "4a", 0, 0, 0], ["Bi", "4c", 0.25, 0.25, 0.25], ["In", "4d", 0.25, 0.25, 0.75], ["Ta", "4b", 0, 0, 0.5], ["O", "4e", 0, 0.25, 0.1296], ["O", "4e", 0, 0.25, 0.4536], ["O", "4e", 0, 0.25, 0.8493], ["O", "16j", 0.1947, 0.0258, 0.6258]], "relaxed_in": "r²SCAN", "starting_structure": "a calculated one from the Materials Project"}, "values": {"refractive_index_at_long_wavelengths": 2.44, "electronic_permittivity": 5.97, "refractive_index_at_589_nm": 2.59, "refractive_index_at_589_nm_by_polarisation": {"along a": 2.62, "along b": 2.58, "along c": 2.56}, "birefringence_at_long_wavelengths": 0.044, "birefringence_at_589_nm": 0.066, "abbe_number": 12, "onset_of_direct_absorption_at_1_per_μm_eV": 3.16, "onset_above_band_gap_eV": 0.31, "onset_of_direct_absorption_at_10_per_μm_eV": 3.53, "direct_absorption_at_589_nm_per_μm": 0, "efficiency_of_an_ideal_solar_cell_0.5_μm_thick_by_direct_absorption_percent": 3.1}, "ground_state": {"method": "r²SCAN", "program": "dft", "energy_above_hull_meV_per_atom": 54, "magnetic_order": "none"}, "notes_on_the_results": {"notes": ["Every transition is moved up by 0.71 eV, which without the coupling would make the least direct gap 3.24 eV, as in HSE06. The coupling narrows r²SCAN's least direct gap by 0.39 eV, to 2.15 eV, which the shift makes 2.86 eV. It narrows r²SCAN's band gap by 0.39 eV, and the same change turns the 3.24 eV in HSE06 into 2.86 eV.", "Direct absorption that is under 1 per μm, but can still matter in a thick piece, begins at the least direct gap of 2.86 eV.", "The polarisations' onsets lie close together: their spread, from where one reaches 1 per μm to where all do, is 0.06 eV.", "Up to 10 eV, the mean ε₂, smoothed by 0.1 eV, has a peak of 8.3 at 5.5 eV.", "Sunlight (AM1.5G) offers 2.7 mA/cm² above the band gap of 2.86 eV, of which a film 500 nm thick on a mirror, with no reflection at its front, absorbs 1.3. With only the radiative loss of a perfect absorber with that gap, a film's efficiency would be 3.1%.", "Without the coupling, by the same functional and shift, absorption would reach 1 per μm at 3.72 eV, which is 0.48 eV above its band gap of 3.24 eV; the index at 589 nm would be 2.47; the Abbe number would be 17.4; a film's efficiency would be 0.6%.", "The remaining notes are on the crystal's structure and ground state.", "Without spin–orbit coupling, a wide gap in r²SCAN of an oxide of Bi is typically within about 10% of the measured edge of absorption."]}, "run_times": {"this_property": ["HSE06 single point with band energies (22 atoms, 3×3×3 k-mesh, bands at 7 k-points): 26 s on 16 vCPUs (AMD EPYC).", "r²SCAN+SOC single point with band energies (22 atoms, 3×3×3 k-mesh, with a search for the band edges over many further k-points): 14 s on 16 vCPUs (AMD EPYC).", "r²SCAN+SOC single point with independent-particle optics (22 atoms, 4×4×4 k-mesh, 12×12×12 k-mesh for the optics, 348 bands): 15 min on 16 vCPUs (AMD EPYC).", "r²SCAN single point with independent-particle optics (22 atoms, 4×4×4 k-mesh, 12×12×12 k-mesh for the optics, 174 bands): 85 s on 16 vCPUs (AMD EPYC).", "r²SCAN single point with independent-particle optics (22 atoms, 72 k-points, 36-point k-mesh for the optics, 174 bands, k·p interpolation between the k-points): 81 s on 4 vCPUs (AMD EPYC).", "Together these used 4.5 vCPU-hours."]}}